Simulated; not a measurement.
{"formula": "Co4Ta2O9", "space_group": "P-3c1", "property": "magnetic ground state among collinear orders", "method": {"name": "r²SCAN+U (U = 2.3 eV on Co)", "program": "dft", "known_error": "On oxides and halides with a U in our tests, it told rightly whether a magnet has a net moment or is an antiferromagnet in 158 of 184, missed measured ordered moments by 0.3 μB on average, and gave an order to 10 of 11 that really have none. Its competing phases and elements may have used any of our builds. Put on one zero, their energies agreed within 0.13 meV per atom in nine of ten, but about one magnetic run in fifty ended in another state."}, "notes": ["The moments are spins alone, and a site's is that within a sphere whose radius is about 0.4 of its atom's shortest bond.", "A label such as Co1 counts that element's sites, in the structure's order.", "The values with spin–orbit coupling rest on a further run, with no atom moved and the spins started along c. All the others leave it out.", "In our tests on oxides, the gap in r²SCAN with a U missed measured ones by 0.5 eV on average, and was about as often too wide as too narrow."], "caution": "Some of these results are doubtful; see the notes after them.", "values": {"magnetic_order": "antiferromagnetic", "kind_of_order_is_decided_in_this_method": false, "net_moment_μB_per_formula_unit": 0.0, "site_moments_μB": {"Co1": [2.6, -2.6], "Co2": [2.57, -2.57]}, "with_spin_orbit": {"sizes_of_spin_moments_μB": {"Co": 2.58}}, "without_it_on_the_same_k_points": {"sizes_of_spin_moments_μB": {"Co": 2.58}}, "list_of_orders": [{"order": "the ground state's order (spins opposed in none of the Co1–Co2 pairs at 2.95 Å, all of the Co1–Co1 pairs at 3.03 Å, all of the Co2–Co2 pairs at 3.40 Å and none of the Co1–Co1 pairs at 7.06 Å)", "energy_meV_per_magnetic_atom": -2.4}, {"order": "spins opposed in 1/4 of the Co1–Co2 pairs at 2.95 Å, half of the Co1–Co1 pairs at 3.03 Å, all of the Co2–Co2 pairs at 3.40 Å and half of the Co1–Co1 pairs at 7.06 Å", "energy_meV_per_magnetic_atom": -2.3}, {"order": "spins opposed in none of the Co1–Co2 pairs at 2.95 Å, none of the Co1–Co1 pairs at 3.03 Å, all of the Co2–Co2 pairs at 3.40 Å and all of the Co1–Co1 pairs at 7.06 Å", "energy_meV_per_magnetic_atom": -2.2}, {"order": "spins opposed in all of the Co1–Co2 pairs at 2.95 Å, none of the Co1–Co1 pairs at 3.03 Å, all of the Co2–Co2 pairs at 3.40 Å and all of the Co1–Co1 pairs at 7.06 Å", "energy_meV_per_magnetic_atom": -1.8}, {"order": "parallel spins", "energy_meV_per_magnetic_atom": 0}]}, "structure": {"cell": {"a": 5.184, "c": 14.118}, "sites": [["Co", "4d", "1/3", "2/3", 0.0159], ["Co", "4d", "1/3", "2/3", 0.3069], ["Ta", "4c", 0, 0, 0.1423], ["O", "6f", 0.2862, 0, 0.25], ["O", "12g", 0.0234, 0.3419, 0.9156]], "relaxed_in": "r²SCAN+U (U = 2.3 eV on Co)", "starting_structure": "a calculated one from the Materials Project"}, "ground_state": {"method": "r²SCAN+U", "program": "dft", "energy_above_hull_meV_per_atom": 3}, "notes_on_the_results": {"notes": ["By their coarse meshes of k-points, the list's energies can be several meV off.", "The magnetic order is undecided, since the lowest states are too close to rank with confidence. One of them has a net moment of 3.0 μB per formula unit, and the values are for another. Spins are parallel out to 2.95 Å, and opposed in all of the Co1–Co1 pairs at 3.03 Å and in all of the Co2–Co2 pairs at 3.40 Å. The spins form alternating (100) layers, 1.5 to 3.0 Å apart.", "This is the lowest state found from 53 collinear starts. The list's distances and energies, per Co, are from rougher runs with fewer k-points, on the structure relaxed from parallel spins. With the full k-points, and relaxed only where that promised a gain, this state lies 2.4 meV per Co below parallel spins. Relaxing this order promised next to no gain, so its structure is the one to which the parallel start relaxed. The gap depends on the order: in r²SCAN+U and on the same k-points, another state, with a net moment of 3.0 μB per formula unit, has a gap that is 0.10 eV narrower. The list leaves out further states, from −2.2 up.", "The electrons with a U may settle in several states, and this is the lowest that a search found in this cell."]}}